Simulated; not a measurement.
{"material": "amorphous HfSiO₄", "defect": "interstitial Na", "method": "These results are calculated by density functional theory, in the hybrid HSE06 unless a key names another functional. The film is modelled by 6 periodic cells, with no surface, which were chosen from 8 for a low energy, a wide gap and few dangling bonds. First the learned potential PET-MAD-S 1.6 quenched them from the melt at about 70 K/ps, with springs to keep hot anions from pairing. r²SCAN then aged each by keeping whichever of over 100 local disturbances lowered it, and r²SCAN+rVV10 relaxed it to zero stress. Plain r²SCAN then relaxed its atoms once more. Each site is a random hollow of a cell. The film only relaxes about the defect, and isn't melted or annealed with it, so an impurity that was there during growth may be bonded otherwise. The search can move the defect by a bond or more, and to another place at each charge. Our plane-wave PAW DFT code relaxed each charge at fixed volume and spin, first in r²SCAN (500 eV) from distorted starts and from the neighbouring charges' structures, and then in HSE06 (450 eV) from the best of those, at Γ. Spin–orbit coupling and zero-point motion are left out. Charged cells have Kumagai and Oba's correction, and vertical levels that of Gake et al., both in our own code, with the film's dielectric constants from perturbation theory in r²SCAN, at Γ in one to three of its cells.", "known_error": "In our tests, mostly on vacancies, H and main-group guests in oxides and nitrides, a site's thermodynamic level in HSE06 moved by 0.05 eV in VASP at the same structures (root mean square), by 0.2 in a cell four times as large, and by 0.2 with 60% more starts, which moved a mean of six sites by 0.1. Most hardly moved, and a few by 1 eV or more. Those starts moved HSE06's vertical levels by 0.4 eV, and formation energies in both HSE06 and r²SCAN by 0.2, apart from two sites in Si₃N₄. Where we compared them, HSE06's gaps of such cells lay from about 1.5 eV under measured ones (SiO₂ and AlN) to about 1 over (Nb₂O₅), so whether a level near an edge is in a real film's gap isn't settled.", "check_against_measurements": "In HSE06, eleven vertical levels in amorphous oxides were 0.9 eV from measured absorption, photoemission and detrapping energies (root mean square), which misses our bar of 0.6, though an absorption also has the attraction that these leave out. The error in a change was 1.2 eV, against 2.1 for predicting none. HSE06's thermodynamic levels in two silicate glasses failed against redox potentials in melts: under 80% of pairs were in order, and changes were worse than predicting none. A melt compensates each charge and these cells don't, and the errors follow the defect's charge, by about 1 eV for each unit.", "definitions": "A level is the Fermi level at which two relaxed charges are equal in energy, whatever barrier lies between them. A vertical level keeps the atoms of its first charge, and has no attraction between electron and hole. Each method's edges are its own highest filled and lowest empty levels of the same cell with nothing added. They can be tail states, and they and the film's own traps can lie on the miscoordinated atoms that a fast quench leaves. U is the level at which a charge gains an electron less that at which it loses one. It is given only at sites where every carrier is on or beside the defect, and the spin on the Na changes in both steps with no bond between anions made or broken, so its mean needn't be the difference of the mean levels. A carrier counts as spread if under about half of it lies in a sphere of 15 atoms' volume. So small a cell can't hold a shallow, hydrogen-like state. A state with no unpaired electron is spin-restricted. Each method has its own state of each charge, which is the lowest that it found, except that one with a spread carrier has to be 0.7 eV lower to count, and one with a carrier trapped elsewhere 0.5 eV. Charges that weren't tried can be lower, as the film itself can trap further carriers. A bond is any contact within 0.45 Å of the covalent radii's sum that no third atom bridges at over 80°. Formation energies have the Fermi level at the method's own valence edge, and exchange atoms with bcc Na. They leave out what the glass itself gained, where undoing the defect shows a gain. If the Na held all the change, its formal valence would be the charge. An atom's spin or share is that in its Voronoi cell.", "charges_tried": ["+1", "0"], "site": "6 of 6", "place_angstrom": [3.91, 1.76, 7.66], "the_host_cells_atoms_by_number_of_bonds_in_r2scan": {"Hf": {"5": 3, "6": 12, "7": 3}, "O": {"2": 36, "3": 36}, "Si": {"4": 18}}, "structure_before_relaxing_made_from_the_r2scan_host": {"lattice_angstrom": [[11.503, -0.005, 0.246], [-0.005, 11.708, -0.087], [0.246, -0.087, 11.244]], "positions_angstrom": {"Hf1": [4.73, 9.12, 5.4], "Hf2": [11.22, 11.03, 1.56], "Hf3": [3.26, 10.63, 8.06], "Hf4": [6.1, 2.56, 10.02], "Hf5": [11.15, 4.14, 5.41], "Hf6": [0.31, 0.24, 9.45], "Hf7": [7.0, 9.18, 3.42], "Hf8": [7.96, 3.81, 1.02], "Hf9": [5.01, 0.48, 4.88], "Hf10": [8.44, 10.36, 5.98], "Hf11": [10.75, 2.57, 1.66], "Hf12": [3.76, 6.9, 3.51], "Hf13": [0.2, 5.58, 2.58], "Hf14": [6.19, 4.19, 4.73], "Hf15": [1.15, 3.53, 7.86], "Hf16": [9.31, 4.44, 9.1], "Hf17": [8.78, 1.14, 3.91], "Hf18": [2.84, 3.65, 4.81], "O19": [5.08, 11.12, 8.54], "O20": [7.39, 2.62, 5.31], "O21": [8.07, 10.08, 10.47], "O22": [9.92, 3.2, 11.4], "O23": [4.56, 1.51, 2.3], "O24": [4.51, 2.45, 4.93], "O25": [8.38, 10.76, 4.04], "O26": [1.13, 10.72, 4.95], "O27": [1.14, 11.14, 7.56], "O28": [5.47, 7.88, 3.83], "O29": [8.85, 7.53, 6.06], "O30": [4.18, 7.17, 1.52], "O31": [2.45, 2.82, 10.64], "O32": [10.13, 10.99, 9.15], "O33": [10.37, 10.15, 6.42], "O34": [10.85, 6.95, 7.58], "O35": [1.98, 6.53, 2.33], "O36": [0.61, 4.25, 0.92], "O37": [5.68, 4.45, 6.58], "O38": [0.27, 2.0, 8.65], "O39": [9.81, 2.66, 5.28], "O40": [4.0, 8.75, 7.37], "O41": [4.64, 1.43, 10.72], "O42": [2.02, 6.72, 7.61], "O43": [6.63, 2.12, 0.71], "O44": [2.31, 2.56, 3.18], "O45": [0.53, 8.11, 9.31], "O46": [8.84, 2.58, 2.45], "O47": [6.76, 9.24, 5.72], "O48": [8.51, 5.93, 8.13], "O49": [2.34, 0.88, 1.07], "O50": [6.34, 3.58, 2.67], "O51": [1.36, 5.11, 4.4], "O52": [9.48, 10.23, 1.32], "O53": [10.56, 0.79, 2.93], "O54": [6.78, 1.02, 3.3], "O55": [6.97, 9.44, 1.51], "O56": [10.72, 6.71, 1.57], "O57": [3.85, 10.98, 6.02], "O58": [3.78, 7.14, 5.62], "O59": [7.65, 5.52, 4.67], "O60": [10.01, 5.72, 10.44], "O61": [7.64, 3.94, 10.27], "O62": [2.98, 5.41, 11.24], "O63": [4.44, 6.16, 8.07], "O64": [8.8, 0.68, 6.1], "O65": [1.87, 8.01, 0.22], "O66": [6.29, 0.24, 6.39], "O67": [1.07, 8.8, 6.71], "O68": [2.98, 0.01, 3.55], "O69": [2.47, 0.39, 9.62], "O70": [3.12, 4.03, 7.05], "O71": [11.27, 0.98, 0.4], "O72": [0.74, 10.19, 10.8], "O73": [3.01, 9.03, 3.99], "O74": [6.84, 1.36, 8.74], "O75": [4.89, 3.74, 9.03], "O76": [7.73, 10.74, 7.99], "O77": [4.26, 5.01, 4.05], "O78": [1.16, 2.95, 5.82], "O79": [8.34, 5.67, 1.42], "O80": [8.46, 7.83, 3.58], "O81": [10.28, 5.95, 4.47], "O82": [1.17, 4.69, 9.47], "O83": [10.96, 4.36, 7.49], "O84": [5.42, 10.47, 3.91], "O85": [8.8, 7.98, 0.19], "O86": [8.98, 8.61, 8.41], "O87": [11.08, 3.72, 3.33], "O88": [8.7, 2.96, 7.78], "O89": [1.09, 10.15, 2.43], "O90": [2.82, 9.36, 9.46], "Si91": [2.98, 1.28, 2.51], "Si92": [8.6, 2.3, 6.36], "Si93": [3.53, 7.18, 7.22], "Si94": [1.56, 8.88, 10.3], "Si95": [0.46, 10.25, 6.33], "Si96": [6.07, 2.03, 2.23], "Si97": [6.41, 0.03, 7.99], "Si98": [2.75, 6.85, 0.89], "Si99": [9.26, 7.24, 7.6], "Si100": [3.07, 1.34, 10.81], "Si101": [0.71, 7.64, 7.78], "Si102": [1.84, 4.31, 10.87], "Si103": [9.43, 6.55, 0.59], "Si104": [4.55, 4.57, 7.71], "Si105": [8.79, 6.67, 4.64], "Si106": [8.82, 10.08, 9.07], "Si107": [8.27, 9.43, 0.6], "Si108": [2.06, 10.32, 3.7], "Na109": [3.91, 1.76, 7.66]}}, "gap_in_hse06_ev": 5.85, "gap_in_r2scan_ev": 4.68, "levels": [{"charges": "+1/0", "above_valence_edge_in_hse06_ev": 4.91, "below_conduction_edge_in_hse06_ev": 0.94, "above_valence_edge_in_r2scan_ev": 4.04, "notes_on_hse06": ["Here a carrier lies mainly on the film's atoms beyond the defect's first neighbours at charge 0, in a trap that the film has anyway or that the defect made."]}], "states_in_hse06": [{"charge": "+1", "unpaired_electrons": 0, "lowest_of_the_charges_tried_at_fermi_levels": "below 4.91 eV", "formation_energy_in_r2scan_ev": -4.66, "correction_included_in_hse06_ev": 0.3, "bonds_of_the_added_Na": "O at 2.33, O at 2.46, O at 2.48, O at 2.68 Å", "unpaired_electrons_tried_in_either_method": [0], "starts": {"HSE06": 1, "r²SCAN": 8}, "largest_force_ev_per_angstrom": 0.024, "relaxed_positions_of_atoms_that_moved_over_0.15_angstrom": {"Hf16": [9.47, 4.32, 9.25], "O29": [8.8, 7.29, 6.16], "O48": [8.51, 5.88, 8.37], "O75": [5.01, 3.9, 9.06], "Na109": [6.48, 6.09, 9.48]}}, {"charge": "0", "unpaired_electrons": 1, "carriers": "some trapped elsewhere in the film", "lowest_of_the_charges_tried_at_fermi_levels": "above 4.91 eV", "formation_energy_in_r2scan_ev": -0.62, "bonds_of_the_added_Na": "O at 2.31, O at 2.40, O at 2.50, O at 2.68 Å", "atoms_with_most_spin": [{"atom": "Hf11", "spin": 0.27, "from_the_added_atom_angstrom": 6.5, "bonds": "O at 2.05, O at 2.06, O at 2.13, O at 2.14, O at 2.19, O at 2.26 Å"}, {"atom": "Hf8", "spin": 0.27, "from_the_added_atom_angstrom": 4.0, "bonds": "O at 1.95, O at 2.07, O at 2.08, O at 2.13, O at 2.25, O at 2.35 Å"}], "other_minima": [{"uncorrected_energy_over_this_in_hse06_ev": 0.21, "unpaired_electrons": 1}], "unpaired_electrons_tried_in_either_method": [1], "starts": {"HSE06": 2, "r²SCAN": 24}, "largest_force_ev_per_angstrom": 0.038, "relaxed_positions_of_atoms_that_moved_over_0.15_angstrom": {"Hf16": [9.44, 4.25, 9.31], "O22": [9.79, 3.06, 11.09], "O29": [8.81, 7.26, 6.19], "O34": [10.84, 6.87, 7.73], "O48": [8.5, 5.88, 8.42], "O75": [5.01, 3.88, 9.07], "O79": [8.18, 5.8, 1.38], "O80": [8.5, 7.82, 3.73], "Si99": [9.24, 7.11, 7.73], "Na109": [6.49, 6.07, 9.54]}}]}